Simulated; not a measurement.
{"formula": "Bi2O2(SeO3)", "space_group": "Aem2", "property": "the electronic and static permittivities, Born charges and optical vibrations at Γ", "method": {"name": "the dielectric response, starting from the crystal as relaxed in revPBE", "program": "our DFT code", "run_in": "revPBE", "as_run": ["Our DFT code calculated the response to a field and the vibrations at Γ by perturbation theory in revPBE, for the relaxed crystal."], "by_quantity": ["birefringence: revPBE, of the electrons alone, at long wavelengths; in size", "refractive index: revPBE, of the electrons alone, at long wavelengths"], "in_general": "Perturbation theory gives the electronic permittivity and, except in most magnets, the Born charges. Where it can't take the ground state's functional, another stands in. Harmonic vibrations give the ions' part. Against measurements, r²SCAN's electronic permittivity was typically 5% off (HSE06's 2%), at worst 31% high or 66% low, and the top frequency 3%. Across 120 crystals, r²SCAN's static permittivity was typically 4% off below 20, and 21% above. Our DFT code gives the electrons' response and force constants. A repeat uses VASP. Our own scripts take slopes where runs give only forces or Berry phases, impose symmetry and sum rules, find the modes, and apply Gonze and Lee's formulas."}, "notes": ["Our DFT code calculated the response to a field and the vibrations at Γ by perturbation theory in revPBE, for the relaxed crystal."], "caution": "Some of these results are doubtful; see the notes after them.", "values": {"electronic_permittivity": 4.52, "static_permittivity": null, "refractive_index": 2.126, "birefringence": 0.227, "lowest_optical_vibration_at_Γ_in_cm⁻¹": 8, "highest_vibration_at_Γ_without_the_longitudinal_shift_in_cm⁻¹": 765, "highest_vibration_at_Γ_with_the_longitudinal_shift_in_cm⁻¹": 768}, "structure": {"cell": {"a": 12.282, "b": 17.029, "c": 5.625}, "sites": [["Bi", "4c", 0.1149, 0.25, 0], ["Bi", "4c", 0.3558, 0.25, 0.457], ["Bi", "8d", 0.1016, 0.0851, 0.4531], ["Se", "8d", 0.3414, 0.0932, 0.9728], ["O", "4a", 0, 0, 0.251], ["O", "4c", 0.1935, 0.25, 0.3532], ["O", "8d", 0.0148, 0.16, 0.1823], ["O", "8d", 0.2298, 0.0536, 0.1115], ["O", "8d", 0.2788, 0.1589, 0.7776], ["O", "8d", 0.4023, 0.1531, 0.1867]], "relaxed_in": "revPBE", "starting_structure": "a measured one from the Crystallography Open Database"}, "notes_on_the_results": {"notes": ["Electronic permittivity ε∞, with the ions held: 3.98 along a, 4.64 along b and 4.94 along c, with a mean of 4.52. Well below the gap and above the vibrations, the mean gives a refractive index of 2.126, and the birefringence is 0.227. Light that passes straight through the layers has indices of 2.153 and 2.222, which differ by 0.069.", "Born charges in e, as means over directions, with their range over an element's sites: Bi +3.73 to +4.12, Se +2.73, O −2.56 to −1.93.", "The static permittivity is too unsure to count as a result. A polar vibration, at 8 cm⁻¹, is too near zero to tell whether the crystal would distort, since for such a vibration a real frequency under 20 cm⁻¹ can't be told from an imaginary one. As calculated, the static permittivity would be 9.19 along a, 451 along b and 40.4 along c, with a mean of 167. The polar vibrations' mean frequency, weighted by what each adds and taken over inverse squares, is only roughly 8 cm⁻¹.", "Optical vibrations at Γ, without the longitudinal shift, run from 8 to 765 cm⁻¹, and number 93. The lowest one's kinetic energy is 72% Bi and 19% O, and the highest one's 88% O and 11% Se. With the field that a long polar wave brings, the highest frequency in any direction is 768 cm⁻¹."], "on_the_method": {"caveats": ["The static permittivity is too unsure to count as a result. A polar vibration, at 8 cm⁻¹, is too near zero to tell whether the crystal would distort, since for such a vibration a real frequency under 20 cm⁻¹ can't be told from an imaginary one."]}}, "run_times": {"this_calculation": ["Our DFT code, revPBE DFPT Γ-point phonons, permittivity and Born charges with their ground state (32 atoms, 16 k-points, further k-points of its own for the field's response): 2.8 min on 16 vCPUs (AMD EPYC).", "Our DFT code, revPBE DFPT Γ-point phonons with their ground state (32 atoms, 81 k-points): 11 min on 16 vCPUs (Intel Xeon).", "Together these used 3.7 vCPU-hours."]}}